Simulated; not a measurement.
{"formula": "Zr2Ni9Al", "space_group": "P4/mmm", "property": "magnetic moments under pressure", "method": {"name": "r²SCAN, from cells of slightly less and more volume with the shape and atoms relaxed, at 0 K", "program": "dft", "known_error": "In our tests of r²SCAN on three strongly magnetic metals, the net moment's fall with pressure was within 12% of the measured one in two of them, but three times too small in YFe₂, and in 29 crystals whose d ln m/d ln V was 1 or more, another meta-GGA found no magnetic order in half, and typically differed by a factor of two in the rest."}, "caution": "The crystal's structure or ground state is in some doubt; see the notes after the results.", "structure": {"cell": {"a": 3.676, "c": 10.817}, "sites": [["Zr", "2g", 0, 0, 0.3251], ["Ni", "1c", 0.5, 0.5, 0], ["Ni", "2e", 0, 0.5, 0.5], ["Ni", "2h", 0.5, 0.5, 0.3271], ["Ni", "4i", 0, 0.5, 0.1532], ["Al", "1a", 0, 0, 0]], "relaxed_in": "r²SCAN", "starting_structure": "a calculated one from the Alexandria database"}, "values": {"log_moment_slope_with_log_volume": 1.64, "hydrostatic_bulk_modulus_GPa": 191}, "ground_state": {"method": "r²SCAN", "program": "dft", "energy_above_hull_meV_per_atom": 17, "magnetic_order": "ferromagnetic", "kind_of_order_is_decided_in_this_method": false}, "notes_on_the_results": {"notes": ["With 2% less and more volume (steps of 0.02 in ln V), and the shape and atoms relaxed, in the same magnetic order, the pressure changes by +4.00 and −3.66 GPa, which is a bulk modulus of 191 GPa. Each 1% of volume changes a by 0.34% and c by 0.33%.", "The integral of the spin density's size, which is 0.07 μB per atom, changes by −3.25% when squeezed and by +3.32% when stretched, so d ln m/d ln V is 1.64. The net moment changes by −0.007 and +0.007 μB per formula unit.", "The remaining notes are on the crystal's structure and ground state.", "The magnetic order is undecided, since the lowest states are too close to rank with confidence. DFT often gives a metal weak moments that the real one lacks, so this one's may not be real."]}, "run_times": {"this_property": ["r²SCAN relaxation in a fixed cell, 5 runs (12 atoms, 588 k-points, spin-polarised): from 10 s (1 step) to 38 s (3 steps) on 16 vCPUs, summing to 97 s."]}}